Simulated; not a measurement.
{"formula": "HfIr7", "space_group": "Fm-3m", "property": "orbital make-up of the electronic states", "method": {"name": "r²SCAN, with Löwdin's projections of the states", "program": "our DFT code", "known_error": "In our tests on 61 crystals, our DFT code and VASP agreed within 0.05 eV on a centre and 1 point on a share nine times in ten, but another choice of orbitals often changes a share by 10 to 60% of itself, and typically moves a centre by 0.1 eV, or by 0.3 for an early metal's d and 0.7 for a metal's p."}, "notes": ["Our DFT code projects the states on free atoms' orbitals, made orthogonal by Löwdin's method, and our own script averages over energy, so counts and shares are approximate.", "A shell's centre is the mean energy of the middle 80% of its filled states, over all its element's atoms, and its marks are the means around their 10% and 90% points. Its count includes its share of the bonds, so a formally empty shell has one too.", "Energies are from the Fermi level, and states are counted down to −12 eV, or −17 for Hf 5d. A shell may have gaps between its marks, so its centre is a mean and needn't be a level. Weight in a distant band can pull a mark far out, and the centre too.", "Densities of states are of both spins, and are converged to about 5%, except beside narrow peaks and in dips. Those at the Fermi level are averaged over about 0.1 eV, so beside a steep edge they take in its tail.", "The rest of the states lies in shells that aren't named, such as most elements' outer s, or in no orbital, as between the atoms. Most metals' empty p shells aren't projected on, so their neighbours' counts and shares take in part of that weight.", "These states are calculated without spin–orbit coupling, which would split Hf 5d and Ir 5d."], "values": {"filled_shells": {"Hf 5d": {"electrons_per_atom": 3.1, "centre_eV": -4.01, "lower_mark_eV": -6.9, "upper_mark_eV": -1.1}, "Ir 5d": {"electrons_per_atom": 7.9, "centre_eV": -3.67, "lower_mark_eV": -6.5, "upper_mark_eV": -1.0}}, "states_at_the_fermi_level_per_eV_per_atom": 0.6, "mean_states_per_eV_per_atom_in_ranges_from_the_fermi_level": {"−1.5 to 0 eV": 0.86, "−0.3 to 0 eV": 0.6, "0 to 0.3 eV": 0.71, "0 to 1.5 eV": 0.78}, "shares_at_the_fermi_level_percent": {"Ir 5d": 88, "Hf 5d": 4, "the rest": 8}, "states_at_the_fermi_level_per_eV_per_atom_of_its_element": {"Hf 5d": 0.18, "Ir 5d": 0.6}}, "structure": {"cell": {"a": 7.785}, "sites": [["Hf", "4a", 0, 0, 0], ["Ir", "4b", 0.5, 0.5, 0.5], ["Ir", "24d", 0, 0.25, 0.25]], "relaxed_in": "r²SCAN", "starting_structure": "a calculated one from the Alexandria database"}, "ground_state": {"method": "r²SCAN", "program": "our DFT code", "energy_above_hull_meV_per_atom": 11, "magnetic_order": "none"}, "notes_on_the_results": {"notes": ["Within 1.5 eV of the Fermi level the density of states, per eV and atom and averaged over about 0.1 eV, is highest (1.21) at −1.40 eV. Within 1.5 eV of the Fermi level it is lowest (0.50) at +1.45 eV."]}, "run_times": {"this_property": ["Our DFT code, r²SCAN single point with density of states (8 atoms, 8×8×8 k-mesh, 15×15×15 k-mesh for the density of states): 26 s on 4 vCPUs (AMD EPYC)."]}}